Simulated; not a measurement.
{"formula": "ZrIr", "space_group": "Pm-3m", "property": "relaxed structure and ground state", "method": {"name": "BLYP", "program": "dft", "in_general": "The crystal is relaxed with density functional theory in a plane-wave PAW code, using BLYP, a GGA functional, with spin. DFT starts from a learned potential's guess (PET-MAD or PET-OMat) where that lies near the starting structure, and from the starting structure too where the guess goes far. A few collinear magnetic orders are tried wherever a moment survives, and the relaxation keeps the starting symmetry unless such an order lowers it. All this is at 0 K, for perfectly ordered crystals, without zero-point energy, spin–orbit coupling, a Hubbard U or long-range dispersion forces."}, "values": {"volume_Å3_per_atom": 18.84, "density_g_per_cm3": 12.49, "formation_energy_eV_per_atom": -0.895, "band_gap_eV": 0.0, "magnetic_order": "none"}, "structure": {"cell": {"a": 3.353}, "sites": [["Zr", "1a", 0, 0, 0], ["Ir", "1b", 0.5, 0.5, 0.5]], "relaxed_in": "BLYP", "starting_structure": "a calculated one from the Materials Project", "before_relaxation": {"space_group": "Pm-3m", "cell": {"a": 3.317}, "sites": [["Zr", "1a", 0, 0, 0], ["Ir", "1b", 0.5, 0.5, 0.5]]}}, "notes_on_the_results": {"notes": ["Relaxed ZrIr: space group Pm-3m, 2 atoms in the primitive cell, 18.84 Å³ per atom, 12.49 g/cm³", "Neighbours: Zr has 8 Ir at 2.90 Å and 6 Zr at 3.35 Å. Ir has 8 Zr at 2.90 Å and 6 Ir at 3.35 Å.", "Formation energy: −0.895 eV per atom, from hcp Zr (space group P6_3/mmc) and fcc Ir (space group Fm-3m).", "Magnetism: no moments. No lower state came from starting with parallel or opposed spins.", "Band gap (BLYP): none, so it is a metal. The density of states at the Fermi level, averaged over about 0.1 eV, is 0.95 per eV per atom."]}, "run_times": {"this_calculation": ["The learned potential PET-MAD, first guess at the structure, which DFT may not use (2 atoms): 11 s on 4 vCPUs (Intel Xeon).", "BLYP single point, 13 runs: from 3 s (2 atoms, 256 k-points, spin-polarised) to 14 s (4 atoms, 1,024 k-points, spin-polarised, light settings) on 4 vCPUs (AMD EPYC), summing to 1.7 min.", "BLYP relaxation, 2 runs (2 atoms, 5 steps): 9 s (2,916 k-points) and 14 s (5,488 k-points) on 4 vCPUs (AMD EPYC).", "BLYP single point with band energies (2 atoms, 1,372 k-points, bands at 204 k-points): 7 s on 4 vCPUs (AMD EPYC).", "Together these used 9.6 vCPU-minutes."]}}